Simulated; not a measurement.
{"formula": "PrInO3", "space_group": "Pnma", "property": "point defect", "of": {"defect": "Pr on In's site"}, "method": {"name": "HSE06 supercell at one k-point, with the atoms held where r²SCAN left them after a search in PBEsol, and corrected for its size, with the 4f electrons of Pr held in the core, as many as Pr³⁺ has", "program": "VASP 6.6.1, with our DFT code for the band gap and the permittivities, and pydefect 0.10.1 for the correction", "known_error": "This sort of defect wasn't checked systematically, but donors' levels deeper than 0.1 eV were 0.3 eV from measured ones on average, and anion vacancies' 0.5 eV; any level at which the 4f shell of Pr gains or loses an electron is missing, and so is any charge that needs one."}, "notes": ["Charges from +4 to −2 were calculated, in a supercell of 80 atoms whose images lie 11.4 Å apart. There, at one mean-value k-point, away from Γ, VASP relaxed 22 defect structures with PBEsol, and then, with r²SCAN, the best at each charge that the defect held. A relaxation stops, often at its first step in the second functional, once it is predicted to gain under 4 meV more in the first or 8 meV in the second, and that gain is counted. One that runs out of steps may have up to 50 meV left. The size correction (after Kumagai and Oba) uses a static permittivity of 18 to 22 by axis.", "An electron that might trap itself beside it wasn't sought.", "The remaining notes are on the crystal's structure and ground state.", "Pr is calculated as trivalent, with its 4f electrons held in the core, so their moment and levels are left out. Its PAW file is pslibrary's, regenerated with an added f projector that was set by agreement with VASP.", "Pr's filled 4f level can really lie above the anions' bands, and narrow the gap greatly.", "The gap in r²SCAN is usually too narrow, unless a real 4f level lies inside it."], "caution": "Some of these results are doubtful; see the notes after them.", "values": {"stable_charges": null, "transition_levels": null}, "structure": {"cell": {"a": 5.958, "b": 8.205, "c": 5.676}, "sites": [["Pr", "4c", 0.0606, 0.25, 0.4812], ["In", "4a", 0, 0, 0], ["O", "4c", 0.4526, 0.25, 0.6182], ["O", "8d", 0.1971, 0.5618, 0.6945]], "relaxed_in": "r²SCAN", "starting_structure": "a calculated one from the Materials Project"}, "ground_state": {"method": "r²SCAN", "program": "our DFT code", "energy_above_hull_meV_per_atom": 0, "magnetic_order_without_4f_moments": "none"}, "notes_on_the_results": {"notes": ["VASP then ran HSE06 on three of the defect's structures and on the perfect cell, with the atoms held. Those are the states that were stable in r²SCAN or might become so, and the hybrid hasn't tested any other charge. The valence-band top is the perfect cell's highest level, moved by r²SCAN's step from its k-point to the true top, and the gap of 4.2 eV is HSE06's by our DFT code. The 4f electrons of Pr are held in the core, so any band edge, level or trapping that they would bring is left out.", "Its levels in HSE06 aren't settled, since the study in r²SCAN, with self-interaction taken out, traps a hole on it, and the hybrid binds it less than that study does, and by under 0.6 eV if at all, on a structure from that study.", "Counting from the valence-band top, the study from r²SCAN's energies, in the same gap, has (+1/0) at 0.40 eV. That study's energy at a charge of +1 isn't plain r²SCAN's, whose self-interaction tends to spread a carrier. The trapped hole's energy is taken from its orbital, as calculated in the same structure without that carrier. Not all of that study's levels are settled.", "These further numbers aren't settled. By HSE06's own states, at +2, +1 and 0, the metastable (+1/0) lies 0.09 eV above the valence-band top, and (+2/0) lies 0.11 eV above the valence-band top.", "The remaining notes are on the crystal's structure and ground state.", "Learned potentials relaxed some other structures of this formula and put them higher, and DFT didn't calculate them, so one may still be lower."]}, "run_times": {"this_property": ["Our DFT code, r²SCAN single point (20 atoms, 36 k-points): 7 s on 4 vCPUs (AMD EPYC 9R45).", "Our DFT code, HSE06 single point with band energies (20 atoms, 24 k-points, bands at 2 k-points): 57 s on 16 vCPUs (AMD EPYC).", "Our DFT code, r²SCAN single point with band energies (20 atoms, 64 k-points, bands at 4 k-points): 18 s on 4 vCPUs (Intel Xeon 6975P-C).", "Our DFT code, r²SCAN DFPT Γ-point phonons, permittivity and Born charges with their ground state (20 atoms, 36 k-points, 144-point k-mesh for the field's response in a reduced basis): 27 min on 4 vCPUs (Intel Xeon 6975P-C).", "pydefect, finite-size charge corrections, 26 runs: 2 to 4 s each on 4 vCPUs, summing to 64 s.", "Its runs, timed or not, include those on the perfect crystal, and the semilocal search for the defect's structures."]}}